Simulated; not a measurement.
{"formula": "C17H15N3OS", "space_group": "P-1", "property": "spin–orbit splittings at the band edges", "method": {"name": "r²SCAN with spin–orbit coupling", "program": "dft", "known_error": "In our tests on 11 semiconductors with no atom heavier than tellurium, r²SCAN's split-off energies were typically 5% under the measured ones (in Carrier and Wei, arXiv:cond-mat/0403409), while its gaps are usually too narrow, and its spin splittings have had only one test against measurement (Sakano et al., arXiv:1205.3005)."}, "notes": ["The bands, and so the gap, were made self-consistent with spin–orbit coupling, with no atom moved.", "The crystal has an inversion, which with time reversal keeps every level twofold, so no band's spins are split.", "Coordinates of k are in the reciprocal axes of the conventional cell.", "The remaining notes are on the crystal's structure and ground state.", "In a crystal of molecules, the gap in r²SCAN+rVV10 was typically 35 to 45% narrower than by G₀W₀ in our tests."], "structure": {"cell": {"a": 7.392, "b": 8.185, "c": 12.571, "alpha": 86.15, "beta": 84.4, "gamma": 64.02}, "sites": [["C", "2i", -0.0002, 0.1432, 0.1268], ["C", "2i", 0.0099, 0.2794, 0.0469], ["C", "2i", 0.0852, 0.9556, 0.7247], ["C", "2i", 0.1384, 0.1134, 0.5615], ["C", "2i", 0.1783, 0.9499, 0.6181], ["C", "2i", 0.2161, 0.1155, 0.4572], ["C", "2i", 0.2784, 0.3341, 0.7446], ["C", "2i", 0.3001, 0.2806, 0.2776], ["C", "2i", 0.3069, 0.4292, 0.2201], ["C", "2i", 0.3036, 0.7875, 0.5681], ["C", "2i", 0.3382, 0.9524, 0.404], ["C", "2i", 0.3824, 0.7895, 0.4636], ["C", "2i", 0.4126, 0.1029, 0.2407], ["C", "2i", 0.4245, 0.4063, 0.1241], ["C", "2i", 0.4641, 0.7677, 0.9142], ["C", "2i", 0.4696, 0.9167, 0.8563], ["C", "2i", 0.4974, 0.777, 0.2428], ["H", "2i", 0.0389, 0.2408, 0.5987], ["H", "2i", 0.0694, 0.215, 0.9703], ["H", "2i", 0.1061, 0.3382, 0.0716], ["H", "2i", 0.1405, 0.6109, 0.9622], ["H", "2i", 0.19, 0.2615, 0.7758], ["H", "2i", 0.2149, 0.5653, 0.2493], ["H", "2i", 0.2239, 0.4613, 0.7867], ["H", "2i", 0.2485, 0.369, 0.6608], ["H", "2i", 0.3393, 0.6591, 0.6109], ["H", "2i", 0.3667, 0.793, 0.9876], ["H", "2i", 0.379, 0.0503, 0.8879], ["H", "2i", 0.4278, 0.5246, 0.0814], ["H", "2i", 0.4125, 0.7015, 0.2736], ["H", "2i", 0.4803, 0.6607, 0.4281], ["H", "2i", 0.4668, 0.8061, 0.1588], ["O", "2i", 0.1085, 0.7986, 0.7782], ["N", "2i", 0.0283, 0.9025, 0.2189], ["N", "2i", 0.0832, 0.9677, 0.1222], ["N", "2i", 0.4064, 0.9511, 0.2966], ["S", "2i", 0.1345, 0.3294, 0.3929]], "relaxed_in": "r²SCAN+rVV10", "starting_structure": "a measured one from the Crystallography Open Database"}, "values": {"r²SCAN_gap_without_the_coupling_eV": 2.1, "r²SCAN_gap_with_the_coupling_eV": 2.1, "valence_top_at": "Γ", "conduction_bottom_at": "zone-boundary point k = (0.5, 0, 0.5)", "valence_spin_splitting_meV": 0, "valence_spin_splitting_coefficient_α_eV_Å": 0, "conduction_spin_splitting_meV": 0, "conduction_spin_splitting_coefficient_α_eV_Å": 0}, "ground_state": {"method": "r²SCAN+rVV10", "program": "dft", "energy_above_hull_meV_per_atom": 220, "magnetic_order": "none"}, "notes_on_the_results": {"notes": ["Without the coupling, neither edge is a threefold level that lies clear of the other bands, so no split-off energy is given.", "The remaining notes are on the crystal's structure and ground state.", "Its volume ends 7% smaller than in the measured structure from which it began. The calculation leaves out thermal and zero-point expansion."]}, "run_times": {"this_property": ["r²SCAN single point, 2 runs (74 atoms): 9 s (18 k-points) and 37 s (75 k-points) on 16 vCPUs (Intel Xeon).", "r²SCAN single point with band energies, 3 runs (74 atoms, 18 k-points): from 21 s (bands at 15 k-points) to 71 s (bands at 37 k-points) on 16 vCPUs (Intel Xeon), summing to 1.9 min.", "r²SCAN+SOC single point with band energies (74 atoms, 18 k-points, with a search for the band edges over many further k-points): 53 s on 16 vCPUs (Intel Xeon).", "Together these used 57 vCPU-minutes."]}}